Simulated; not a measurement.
{"formula": "NbW4Mo3", "space_group": "Pmmm", "property": "Bader charges", "method": {"name": "r²SCAN, with Bader's analysis of the density", "program": "our DFT code", "known_error": "In our tests on over 100 crystals, our DFT code's and VASP's mean charges of an element differed by 0.01 e in the median, and by about 0.3 e at most, in perchlorates, where our DFT code's match a calculation with all the electrons."}, "notes": ["Sites are numbered by element in the order of the structure's list, and are given only where an element's atoms differ by 0.05 e or more.", "A Bader charge is not an oxidation state: in a salt it's usually smaller, and in an alloy it also counts how the atoms share the space.", "Our own script averages the atoms' charges, and gives any maximum of the density on a bond between two like atoms of a non-metal or metalloid to those atoms.", "Electrons between the atoms, as in an electride, count as an atom's unless the density has a maximum there.", "The values leave out spin–orbit coupling."], "structure": {"cell": {"a": 3.176, "b": 4.489, "c": 8.993}, "sites": [["Nb", "1a", 0, 0, 0], ["W", "1f", 0.5, 0.5, 0], ["W", "1h", 0.5, 0.5, 0.5], ["W", "2s", 0.5, 0, 0.2548], ["Mo", "1c", 0, 0, 0.5], ["Mo", "2r", 0, 0.5, 0.2522]], "relaxed_in": "r²SCAN", "starting_structure": "a calculated one from the Alexandria database"}, "values": {"mean_charges_e": {"Nb": 0.76, "W": -0.22, "Mo": 0.05}, "charges_of_unlike_sites_e": {"W1": -0.37, "W2": -0.08, "W3": -0.22}, "mean_basin_volumes_Å3": {"Nb": 13.7, "W": 17.2, "Mo": 15.2}}, "ground_state": {"method": "r²SCAN", "program": "our DFT code", "energy_above_hull_meV_per_atom": 28, "magnetic_order": "none"}, "run_times": {"this_property": ["Our DFT code, r²SCAN single point with Bader charges (8 atoms, 704 k-points): 38 s on 4 vCPUs (AMD EPYC)."]}}